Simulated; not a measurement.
{"subject": "Segregation of W to the coincidence interface of Ru(0001) with O-terminated α-quartz SiO2(0001)", "series": ["Guests at the coincidence interface of Ru(0001) with O-terminated α-quartz SiO2(0001), in which the guest changes", "W at the interfaces of Ru (hcp), in which the other material or the faces that meet changes"], "method": "Plane-wave PAW r²SCAN, at a cutoff of 540 eV, with no spin–orbit coupling, zero-point energy or entropy. The periodic cell has 159 sites and one guest for every 0.82 nm² of the interface, 9.8 Å from its images. Its size is fixed, and its second interface, whose atoms are held, is 14.3 Å away across the Ru. The learned potential PET-MAD proposed forms at the interface from 41 starts. r²SCAN relaxed 8 of those forms, mostly the likeliest to be lowest. The perfect crystal, in a cell of 96 sites, was searched likewise. The starts had the guest both on sites and in holes, and an atom that it replaces goes to the perfect crystal. A guest beside a vacancy wasn't tried, and a large one may lie lower there. Nor was it tried on the sites of the SiO2 or inside that, where it may lie lower. Relaxations ran to 0.015 eV/Å, looser than the program's default, on 6 k-points with a Gaussian smearing of 0.25 eV. Each energy is a single point on 31 k-points, at a smearing of 0.15 eV, with a search for lower electronic states, extrapolated to no smearing. In those the program solves a few k-points and interpolates to the rest, which isn't its default, and the search's trials take a coarser mesh. The other cells' meshes are about as dense. The other methods are such single points on r²SCAN's lowest structures, scaled to their own volume of Ru: PBEsol (510 eV, lengths × 0.9954) and RPBE (510 eV, lengths × 1.0116). Neighbours are an element's atoms up to 1.25 times as far as its nearest. A segregation energy is a form's energy less that of the guest's lowest form in the perfect crystal, so a negative one means that the interface binds it. Whether the guest would dissolve or precipitate isn't tested.", "known_errors": "In our tests on 6 cases at interfaces, twice the area moved the lowest segregation energy by 0.04 eV on average (8% of the mean size, and at most 0.11 eV), and the change in the work of separation by 0.07 eV on average (8% of the mean size, and at most 0.18 eV). Harder searches on other potentials found a form over 0.05 eV lower, in the bulk or at the interface, in none of 20 random cases, and on the faces in 4 of 20. None of those tests had a compound wire or SiO2. ", "lab_check": "Too few measurements could be compared to pass or fail our segregation energies at interfaces. Against the only one, a loosely measured enthalpy at Al's interface with Al₂O₃, r²SCAN bound the guest too weakly, by 57% of the measured size.", "clean_interface": {"method": "r²SCAN", "surface_cells_of_wire_and_partner": [13, 4], "angle_between_their_shortest_lattice_vectors_deg": 13.9, "wire_strain_percent": 0, "partner_principal_strains_percent": [-0.9, -0.9], "wire_thickness_A": 14.3, "partner_thickness_A": 11.2, "wire_atoms_in_a_full_layer": 13, "wire_atoms_added_at_the_interface": 0, "wires_outer_layers": [{"atoms": 13, "spacing_from_the_partners_first_layer_A": 1.63}], "pairs_across_the_interface": {"Ru-O": {"shortest_A": 1.97, "within_2.54_A": {"pairs_per_nm2": 19.4, "mean_A": 2.16}}, "Ru-Si": {"shortest_A": 2.73, "within_3.08_A": {"pairs_per_nm2": 4.9, "mean_A": 2.97}}}, "work_of_parting_one_layer_within_the_wire_J_m2": 5.56, "bonds_that_the_partners_bare_face_formed_A": {"O-O": [1.61, 1.61, 1.61, 1.61]}, "found_by": "learned potentials' searches over translations and the number of the wire's atoms, with the lowest forms relaxed in r²SCAN. The orientation and termination were chosen, and the interface was kept sharp."}, "in_the_perfect_crystal": [{"form": "in place of Ru", "r²SCAN": {"site_without_the_guest": {"neighbours": "12 Ru at a mean 2.67 Å", "Voronoi_volume_A3": 13.5}, "guest_to_neighbours_A": {"Ru": [2.65, 2.65, 2.65, 2.65, 2.65, 2.65, 2.72, 2.72, 2.72, 2.72, 2.72, 2.72]}, "guest_Voronoi_volume_A3": 13.7, "largest_move_of_the_host_A": 0.02, "guest_Bader_charge_e": 0.91}}], "at_the_interface": [{"form": "in place of Ru, 0.7 Å from the plane", "such_places_per_nm2": 1.21, "r²SCAN": {"site_without_the_guest": {"neighbours": "2 O at a mean 2.13 Å and 9 Ru at a mean 2.72 Å", "Voronoi_volume_A3": 12.9}, "guest_to_neighbours_A": {"O": [1.99, 2.0], "Ru": [2.66, 2.67, 2.74, 2.77, 2.82, 2.82, 2.85, 2.88, 2.89]}, "guest_Voronoi_volume_A3": 12.9, "largest_move_of_the_host_A": 0.92, "guest_Bader_charge_e": 1.42, "segregation_energy_eV": -1.25}}, {"form": "in place of Ru, 0.8 Å from the plane", "such_places_per_nm2": 1.21, "r²SCAN": {"site_without_the_guest": {"neighbours": "2 O at a mean 2.36 Å and 9 Ru at a mean 2.67 Å", "Voronoi_volume_A3": 13.7}, "guest_off_that_site_A": 0.35, "guest_to_neighbours_A": {"O": [2.04, 2.06], "Ru": [2.56, 2.66, 2.66, 2.74, 2.77, 2.86, 2.88, 2.9, 2.93]}, "guest_Voronoi_volume_A3": 13.5, "largest_move_of_the_host_A": 0.17, "guest_Bader_charge_e": 1.34, "segregation_energy_eV": -1.13}}, {"form": "in place of Ru, 0.8 Å from the plane", "such_places_per_nm2": 1.21, "r²SCAN": {"site_without_the_guest": {"neighbours": "2 O at a mean 2.10 Å, 9 Ru at a mean 2.71 Å and 1 Si at a mean 2.73 Å", "Voronoi_volume_A3": 12.5}, "guest_to_neighbours_A": {"O": [2.01, 2.12], "Ru": [2.61, 2.61, 2.63, 2.67, 2.72, 2.74, 2.82, 2.9, 2.93], "Si": [2.76]}, "guest_Voronoi_volume_A3": 12.5, "largest_move_of_the_host_A": 0.12, "guest_Bader_charge_e": 1.32, "segregation_energy_eV": -0.96}}, {"form": "in place of Ru, 0.7 Å from the plane", "such_places_per_nm2": 1.21, "r²SCAN": {"site_without_the_guest": {"neighbours": "2 O at a mean 2.22 Å and 9 Ru at a mean 2.73 Å", "Voronoi_volume_A3": 13.4}, "guest_to_neighbours_A": {"O": [2.05, 2.13], "Ru": [2.58, 2.69, 2.69, 2.73, 2.75, 2.77, 2.83, 2.86, 2.91]}, "guest_Voronoi_volume_A3": 13.0, "largest_move_of_the_host_A": 0.22, "guest_Bader_charge_e": 1.32, "segregation_energy_eV": -0.87}}, {"form": "in place of Ru, 0.8 Å from the plane (the tightest site)", "such_places_per_nm2": 1.21, "r²SCAN": {"site_without_the_guest": {"neighbours": "1 O at a mean 1.97 Å and 9 Ru at a mean 2.64 Å", "Voronoi_volume_A3": 12.4}, "guest_off_that_site_A": 0.36, "guest_to_neighbours_A": {"O": [1.86]}, "guest_Voronoi_volume_A3": 13.0, "largest_move_of_the_host_A": 0.39, "guest_Bader_charge_e": 1.34, "segregation_energy_eV": -0.84}}, {"form": "in place of Ru, 0.8 Å from the plane", "such_places_per_nm2": 1.21, "r²SCAN": {"site_without_the_guest": {"neighbours": "1 O at a mean 2.13 Å and 9 Ru at a mean 2.66 Å", "Voronoi_volume_A3": 13.9}, "guest_off_that_site_A": 0.36, "guest_to_neighbours_A": {"O": [2.0, 2.16], "Ru": [2.6, 2.66, 2.69, 2.73, 2.73, 2.8, 2.81, 2.88, 2.92]}, "guest_Voronoi_volume_A3": 13.0, "largest_move_of_the_host_A": 0.71, "guest_Bader_charge_e": 1.35, "segregation_energy_eV": -0.82}}], "lowest_form": {"segregation_energy_eV": {"r²SCAN": -1.25, "PBEsol": -1.26, "RPBE": -1.16}, "agreement": "The methods agree on the sign. In r²SCAN, PBEsol and RPBE the interface binds the guest. They span 0.10 eV, or 8% of the largest."}, "cohesion": {"method": "The cell is parted between its two materials by 13 Å of vacuum, with a dipole correction, and relaxed. The change in the work of separation is the guest's energy on the faces less that in its lowest form at the interface (Rice and Wang's measure), so a positive one strengthens it and a negative one embrittles it. This is ideal brittle parting, with no plasticity, and it matters only as far as the guest gathers there. r²SCAN relaxed 3 of the potential's forms on the faces. Some places that would also draw an added Ru atom out of the perfect crystal aren't counted for an added guest. The two materials stay joined at the cell's second interface.", "lab_check": "This sort missed its lab check, of the sign of a guest's effect on adhesion. With the guest in the lowest form that counted on either face, r²SCAN (in some cases r²SCAN+rVV10) had the right sign in 12 of 13 cases where it lowers a measured adhesion, and in 6 of 11 where it raises one (3 of 11 before we found values on oxides' faces unsound, and stopped counting them). With the guest kept on the wire's face those were 9 of 13 and 9 of 11. Most of the measurements are loose, and a bare face can be far more reactive than a real one.", "doubts": ["The bare oxygen-rich face is far more reactive than a real one, and the lowest way of pairing its oxygens wasn't searched for.", "Some of these results are doubtful; see the notes after them."], "with_the_guest_on_the_face_of_the_wire": {"form": "in place of Ru, 2.0 Å beneath the outermost plane of the face of Ru", "r²SCAN": {"site_without_the_guest": {"neighbours": "12 Ru at a mean 2.66 Å", "Voronoi_volume_A3": 13.2}, "guest_to_neighbours_A": {"Ru": [2.57, 2.57, 2.57, 2.69, 2.69, 2.69, 2.71, 2.71, 2.71, 2.72, 2.72, 2.72]}, "guest_Voronoi_volume_A3": 13.5, "largest_move_of_the_host_A": 0.03, "guest_Bader_charge_e": 1.0, "change_in_work_function_eV": -0.06, "segregation_energy_eV": -0.37}, "change_in_work_of_separation_eV_per_guest": {"r²SCAN": 0.88, "PBEsol": 0.92, "RPBE": 0.83}, "at_this_coverage": {"r²SCAN": {"J_m2": 0.17, "percent_of_the_clean_work": 4.0}}, "agreement": "The methods agree on the sign. In r²SCAN, PBEsol and RPBE it raises the work of this parting, which may not be the easiest. They span 0.09 eV, or 10% of the largest."}, "with_the_guest_on_the_face_of_the_other_material": "No value is given. That parting may be the easier one.", "notes_on_the_results": {"doubts": ["So its faces are metastable, and the value of a guest that disturbs them is unsure by up to about 3.3 eV."]}}, "structure": {"about": "The lowest form at the interface, relaxed in r²SCAN, in Å, from the guest outwards. The interface is normal to z.", "cell": [[9.465, 2.342, 0.0], [-6.761, 7.026, 0.0], [0.334, -0.033, 25.426]], "atoms": "W 0.00 0.00 0.00; O -1.22 0.22 1.56; O 1.35 -0.11 1.47; Ru -2.64 0.05 -0.36; Ru 2.64 0.06 -0.42; Ru 1.39 -2.32 -0.43; Ru -1.40 -2.36 -0.36; Ru 1.40 2.41 -0.38; Ru -0.03 -1.49 -2.40; Ru -1.37 2.46 -0.43; Ru -1.33 0.83 -2.41; Ru 1.32 0.83 -2.44; Si -1.57 1.59 2.42; Si 1.89 -1.35 2.41; O -2.42 2.49 1.35; O 2.53 -2.42 1.35; O -0.26 2.44 2.88; O 2.91 2.12 1.26; O 0.71 -2.04 3.25; Ru -2.70 -1.51 -2.40; Ru 2.69 -1.51 -2.43; Ru 0.01 3.16 -2.43; O -1.93 -1.90 3.36; O -2.16 -3.52 1.33; Ru -0.01 0.04 -4.54; Ru 3.96 -2.27 -0.36; O 3.01 -0.73 3.38; O -3.98 -1.67 1.58; O -2.38 1.21 3.76; Ru -3.98 2.39 -0.38; Si -3.02 -2.65 2.43; Ru -1.36 -3.86 -2.43; Ru 1.35 -3.88 -2.43; Ru -4.03 0.82 -2.41; Si -0.59 -2.22 4.19; Ru 4.05 0.81 -2.44; Ru 2.70 3.18 -2.44; Ru -2.71 3.19 -2.44; Si 0.78 2.49 4.12; O 0.80 1.01 4.76; O 2.23 2.92 3.60; Ru -1.36 -2.30 -4.55; Ru 1.34 -2.30 -4.57; Ru 2.69 0.04 -4.56; Ru -2.71 0.03 -4.56; Ru -1.35 2.39 -4.56; Ru 1.34 2.38 -4.57; Ru 5.39 0.12 -0.37; Ru -5.47 0.02 -0.44; O -0.49 -1.18 5.43; O -4.81 1.13 2.90; Si -3.91 1.05 4.23; Si 0.17 0.17 5.99; O -0.65 -3.72 4.79; Ru 5.40 -1.52 -2.39; Si 4.25 -1.26 4.28; O 0.44 3.58 5.27; O -4.13 -0.38 4.91; Ru 4.05 -2.29 -4.54; Ru -4.06 2.38 -4.56; O 5.59 -1.30 3.39; O 3.91 -2.76 4.75; Si -6.31 0.99 2.35; Ru -0.02 -1.54 -6.69; O -0.98 1.01 6.72; Ru 1.33 0.81 -6.69; Ru -1.37 0.81 -6.69; Ru 5.40 0.03 -4.55; Ru -5.41 0.04 -4.55; O 4.38 -0.33 5.58; Ru 6.78 -2.26 -0.35; Ru -6.74 2.40 -0.38; O 1.36 -0.13 7.03; O -4.28 2.19 5.33; O -6.65 2.36 1.57; Ru 2.69 -1.53 -6.68; Ru -2.72 -1.53 -6.68; Ru -0.02 3.15 -6.67; O 2.11 -2.59 6.73; Si 3.19 -3.53 5.97; Ru 1.34 -3.88 -6.69; Ru -1.37 -3.87 -6.70; Ru 4.05 0.81 -6.69; Ru -4.07 0.81 -6.69; Ru 2.69 3.15 -6.70; Ru -2.72 3.15 -6.70; Si 4.84 1.10 6.17; O 3.58 1.79 6.90; O -3.39 -1.38 7.20; O -2.47 3.12 7.07; Si 2.09 -1.35 7.77; Si -1.50 2.08 7.80; Ru 6.75 -2.30 -4.55; Ru -6.77 2.39 -4.55; Si -2.61 -2.61 7.90; Ru 5.39 -1.53 -6.69; Ru -0.02 0.02 -8.82; O -1.17 -2.20 8.50; O -0.28 2.93 8.43; O 3.56 -0.95 8.30; Ru 2.68 0.01 -8.83; Ru 1.34 2.37 -8.82; Ru 1.34 -2.32 -8.84; Ru -1.38 2.36 -8.83; Ru -2.72 0.01 -8.84; Ru -1.39 -2.32 -8.84; O -2.28 1.29 8.96; O 1.27 -1.69 9.12; O 2.22 2.67 9.05; O -4.87 1.26 8.46; O 7.07 -1.40 6.79; Si -0.17 -2.01 9.73; Ru 4.04 -2.32 -8.82; O -6.97 1.83 6.91; Ru -4.07 2.36 -8.83; Si -6.25 0.72 7.83; Si 0.75 2.99 9.66; Si 8.11 -2.28 5.94; Ru 5.39 0.01 -8.83; Ru -5.43 0.02 -8.82; Si -3.75 1.26 9.64; Si 4.48 -1.06 9.63; O -0.74 -0.86 10.75; O 0.41 1.83 10.77; O 5.98 -0.78 9.14; Ru 1.32 0.78 -10.93; Ru -0.03 -1.54 -10.98; Ru -1.37 0.78 -10.98; O 0.11 -3.23 10.80; O -3.79 -0.04 10.63; Ru 6.73 -2.32 -8.83; O 0.71 4.38 10.47; Ru -6.79 2.36 -8.82; Ru -0.03 3.15 -10.94; Ru 2.68 -1.56 -10.98; Ru -2.74 -1.54 -10.99; O 4.14 0.11 10.73; O 4.37 -2.45 10.42; O -4.03 2.54 10.57; Ru 1.33 -3.91 -10.93; Ru 4.01 0.79 -10.95; Ru 2.69 3.12 -10.96; Ru -2.72 3.12 -10.96; Ru -1.39 -3.90 -10.96; Ru -4.07 0.78 -10.97; Ru 5.39 -1.56 -10.98; Ru 0.32 -0.04 12.39; Ru -2.48 -0.03 12.33; Ru -0.98 2.30 12.42; Ru -1.03 -2.41 12.42; Ru 1.62 -2.41 12.45; Ru 3.02 -0.05 12.42; Ru 1.61 2.25 12.48; Ru -3.76 2.34 12.47; Ru 4.38 -2.41 12.40; Ru -5.06 -0.02 12.41; Ru 5.61 -0.03 12.42; Ru -6.46 2.34 12.46; Ru 7.11 -2.40 12.40"}, "run_times": ["relaxations with the learned potential PET-MAD, which propose the guest's sites, 3 runs (96 to 159 atoms): 101 to 897 s each on 16 vCPUs (AMD EPYC, Intel Xeon).", "r²SCAN relaxation, 5 runs (96 to 159 atoms): 108 to 879 s each on 8 vCPUs (AMD EPYC, Intel Xeon).", "r²SCAN single point, with a search for lower electronic states, in the DFT code, 2 runs (96 atoms): 428 to 637 s each on 16 vCPUs (AMD EPYC).", "PBEsol stresses of the perfect crystal, for its lattice, in the DFT code (2 atoms): 13 s on 16 vCPUs (AMD EPYC).", "PBEsol single point, with a search for lower electronic states, in the DFT code, 2 runs (96 atoms): 361 to 765 s each on 8 vCPUs (AMD EPYC).", "RPBE stresses of the perfect crystal, for its lattice, in the DFT code (2 atoms): 13 s on 16 vCPUs (AMD EPYC).", "RPBE single point, with a search for lower electronic states, in the DFT code, 2 runs (96 atoms): 391 to 478 s each on 8 vCPUs (AMD EPYC).", "r²SCAN relaxation, 11 runs (159 to 160 atoms): 281 to 1,227 s each on 16 vCPUs (AMD EPYC, Intel Xeon).", "r²SCAN relaxation, 7 runs (159 atoms): 17 to 43 s each on one H200.", "r²SCAN single point, with a search for lower electronic states, in the DFT code, 10 runs (159 atoms): 53 to 86 s each on one H200.", "PBEsol single point, with a search for lower electronic states, in the DFT code, 5 runs (159 atoms): 24 to 39 s each on one H200.", "RPBE single point, with a search for lower electronic states, in the DFT code, 4 runs (159 atoms): 25 to 46 s each on one H200.", "RPBE single point, with a search for lower electronic states, in the DFT code (159 atoms): 30 s on one H100."]}